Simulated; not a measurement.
{"formula": "Ba5Au2", "space_group": "C2/c", "property": "magnetic ground state among collinear orders", "method": {"name": "r²SCAN", "program": "dft", "known_error": "On metals with no moment on V to Ni or in an f shell in our tests, it told rightly whether a magnet has a net moment or is an antiferromagnet in 4 of 7, gave moments to 7 of 18 that have no magnetic order, and made weak magnets' moments several times too large. Its competing phases and elements may have used any of our builds. Put on one zero, their energies agreed within 0.13 meV per atom in nine of ten, but about one magnetic run in fifty ended in another state."}, "notes": ["The moments are spins alone, and a site's is that within a sphere whose radius is about 0.4 of its atom's shortest bond.", "A label such as Ba1 counts that element's sites, in the structure's order.", "The values with spin–orbit coupling rest on a further run, with no atom moved and the spins started along c. All the others leave it out.", "The polarisation is averaged over about 0.1 eV.", "r²SCAN can give a metal moments that are too large, or that the real one lacks, and can choose the wrong order."], "caution": "Some of these results are doubtful; see the notes after them.", "structure": {"cell": {"a": 19.71, "b": 7.737, "c": 8.436, "beta": 98}, "sites": [["Ba", "4e", 0, 0.0687, 0.25], ["Ba", "8f", 0.0949, 0.4065, 0.9182], ["Ba", "8f", 0.2124, 0.0623, 0.3282], ["Au", "8f", 0.1085, 0.1983, 0.5828]], "relaxed_in": "r²SCAN", "starting_structure": "a calculated one from the Open Quantum Materials Database"}, "values": {"magnetic_order": "ferromagnetic", "kind_of_order_is_decided_in_this_method": false, "net_moment_μB_per_formula_unit": 0.51, "magnetisation_T": 0.019, "site_moments_μB": {"Ba1": 0.04, "Ba3": 0.04, "Au": 0.03}, "spin_polarisation_at_fermi_level_percent": 5, "with_spin_orbit": {"net_spin_moment_μB_per_formula_unit": 0.37}, "without_it_on_the_same_k_points": {"net_spin_moment_μB_per_formula_unit": 0.49}}, "ground_state": {"method": "r²SCAN", "program": "dft", "energy_above_hull_meV_per_atom": 9}, "notes_on_the_results": {"notes": ["A rougher run with slight opposed spins ended close enough in energy to parallel spins that those may not be the lowest, so the kind of order isn't decided.", "By their coarse meshes of k-points, the list's energies can be several meV off.", "This is the lowest state found from seven collinear starts. The list's distances and energies, per Au, are from rougher runs with fewer k-points, on the structure relaxed from parallel spins. With the two compared states relaxed and with the full k-points, the best other state lies 39 meV per Au higher. Most of the moment lies outside the spheres of the atoms that count as magnetic, so these energies aren't couplings between those atoms' spins. One rougher run, whose opposed spins are slight within the atomic spheres, ended 4.2 meV per Au above parallel spins, and isn't counted among the other states. So parallel spins may lead by less or not at all."]}}